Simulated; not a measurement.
{"formula": "ZnMnIn2O6", "space_group": "R3", "property": "electric field gradients and quadrupole couplings", "method": {"name": "r²SCAN+U (U = 1.7 eV on Mn)", "program": "dft", "known_error": "In our tests on 74 crystals, none a known magnet or with a U, 83 quadrupole couplings lay typically 10% from the measured ones, but small ones can be far off, and in four salts with nearly degenerate d orbitals Fe's Mössbauer splittings were mostly 1.6 to 3 times too large."}, "notes": ["The gradients are for atoms at rest. Vzz is the tensor's principal value of largest size. A coupling is the size of eQVzz/h, for the isotope's tabulated quadrupole moment Q (Stone, IAEA, INDC(NDS)-0833, 2021). A site's number counts its element's sites in the structure's order.", "Spin–orbit coupling is left out, which can move the gradients at and beside In. In our tests it moved some heavy elements' by next to nothing, and Bi's in Bi₂Se₃ by over half.", "The gradients are those of the magnetic state, whose order, uneven filling of the orbitals or slight distortion can give a site a gradient or an asymmetry that the structure's symmetry forbids. Where it makes a site's atoms differ, the largest is given. An NQR line leaves out the hyperfine field of that order, which would split it.", "The remaining notes are on the crystal's structure and ground state.", "In our tests on oxides, the gap in r²SCAN with a U missed measured ones by 0.5 eV on average, and was about as often too wide as too narrow.", "r²SCAN+U can choose the wrong magnetic order, or give one to a crystal that really has none."], "caution": "Some of these results are doubtful; see the notes after them.", "values": {"sites": {"Zn": {"Vzz_1e21_V_per_m2": 3.05, "asymmetry": 0.0, "isotope": "67Zn", "quadrupole_coupling_size_MHz": 8.99, "highest_NQR_line_MHz": 2.7}, "Mn": {"Vzz_1e21_V_per_m2": 0.056, "asymmetry": 0.0, "isotope": "55Mn", "quadrupole_coupling_size_MHz": 0.446, "highest_NQR_line_MHz": 0.134}, "In1": {"Vzz_1e21_V_per_m2": 5.61, "asymmetry": 0.0, "Vzz_axis": "along c", "isotope": "115In", "quadrupole_coupling_size_MHz": 105, "highest_NQR_line_MHz": 17.4}, "In2": {"Vzz_1e21_V_per_m2": 7.99, "asymmetry": 0.0, "Vzz_axis": "along c", "isotope": "115In", "quadrupole_coupling_size_MHz": 149, "highest_NQR_line_MHz": 24.9}, "O1": {"Vzz_1e21_V_per_m2": -5.98, "asymmetry": 0.98, "isotope": "17O", "quadrupole_coupling_size_MHz": 3.7, "highest_NQR_line_MHz": 0.982}, "O2": {"Vzz_1e21_V_per_m2": -5.48, "asymmetry": 0.88, "isotope": "17O", "quadrupole_coupling_size_MHz": 3.39, "highest_NQR_line_MHz": 0.915}}}, "structure": {"cell": {"a": 5.267, "c": 13.866}, "sites": [["Zn", "3a", 0, 0, 0], ["Mn", "3a", 0, 0, 0.4836], ["In", "3a", 0, 0, 0.2723], ["In", "3a", 0, 0, 0.7801], ["O", "9b", 0.0036, 0.6225, 0.2207], ["O", "9b", 0.0599, 0.3712, 0.0605]], "relaxed_in": "r²SCAN+U (U = 1.7 eV on Mn)", "starting_structure": "a calculated one from the Alexandria database"}, "ground_state": {"method": "r²SCAN+U", "program": "dft", "energy_above_hull_meV_per_atom": 50, "magnetic_order": "ferromagnetic"}, "notes_on_the_results": {"notes": ["By Löwdin's projections, In1's p orbital along the axis of Vzz holds 0.39 electrons, and the two across it 0.41 each on average; In2's p orbital along the axis of Vzz holds 0.39 electrons, and the two across it 0.42 each on average. These counts move charge from anions to cations, so they compare only between sites with like neighbours, and to about 0.03 electron. In our tests an imbalance of under 0.2 electron followed the gradient poorly.", "Where the asymmetry is near 1, Vzz's sign and axis say little."]}, "run_times": {"this_property": ["r²SCAN+U single point with electric field gradients (10 atoms, 8×8×8 k-mesh, spin-polarised): 23 s on 16 vCPUs (AMD EPYC).", "r²SCAN+U single point (10 atoms, 8×8×8 k-mesh, spin-polarised): 30 s on 16 vCPUs (AMD EPYC).", "Together these used 14 vCPU-minutes."]}}